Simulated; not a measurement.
{"formula": "NaAgInCl6", "space_group": "P312", "property": "orbital make-up of the electronic states", "method": {"name": "r²SCAN+rVV10, with Löwdin's projections of the states", "program": "our DFT code", "known_error": "In our tests on 61 crystals, our DFT code and VASP agreed within 0.05 eV on a centre and 1 point on a share nine times in ten, but another choice of orbitals often changes a share by 10 to 60% of itself, and typically moves a centre by 0.1 eV, or by 0.3 for an early metal's d and 0.7 for a metal's p."}, "notes": ["Our DFT code projects the states on free atoms' orbitals, made orthogonal by Löwdin's method, and our own script averages over energy, so counts and shares are approximate.", "A shell's centre is the mean energy of the middle 80% of its filled states, over all its element's atoms, and its marks are the means around their 10% and 90% points. Its count includes its share of the bonds, so a formally empty shell has one too.", "Energies are from the Fermi level, and states are counted down to −12 eV, or −17 for In 5s, In 5p and Cl 3p. A shell may have gaps between its marks, so its centre is a mean and needn't be a level. Weight in a distant band can pull a mark far out, and the centre too.", "Densities of states are of both spins, and are converged to about 5%, except beside narrow peaks and in dips. Those at the Fermi level are averaged over about 0.1 eV, so beside a steep edge they take in its tail.", "The rest of the states lies in shells that aren't named, such as most elements' outer s, or in no orbital, as between the atoms. Most metals' empty p shells aren't projected on, so their neighbours' counts and shares take in part of that weight.", "These states are calculated without spin–orbit coupling, which would split In 5p.", "The remaining notes are on the crystal's structure and ground state.", "Without a U, r²SCAN+rVV10 can turn an insulating oxide or halide with moments into a metal.", "r²SCAN+rVV10 can give a metal moments that are too large, or that the real one lacks, and can choose the wrong order."], "caution": "The crystal's structure or ground state is in some doubt; see the notes after the results.", "values": {"filled_shells": {"Ag 4d": {"electrons_per_atom": 9.6, "centre_eV": -3.17, "lower_mark_eV": -4.4, "upper_mark_eV": -1.0}, "In 5s": {"electrons_per_atom": 0.8, "centre_eV": -6.99, "lower_mark_eV": -15.1, "upper_mark_eV": -4.9}, "In 5p": {"electrons_per_atom": 1.4, "centre_eV": null, "lower_mark_eV": null, "upper_mark_eV": -2.6}, "Cl 3p": {"electrons_per_atom": 5.5, "centre_eV": -2.35, "lower_mark_eV": -4.3, "upper_mark_eV": -1.0}}, "states_at_the_fermi_level_per_eV_per_atom": 0.67, "mean_states_per_eV_per_atom_in_ranges_from_the_fermi_level": {"−1.5 to 0 eV": 0.69, "−0.3 to 0 eV": 0.39, "0 to 0.3 eV": 0.37, "0 to 1.5 eV": 0.073}, "shares_at_the_fermi_level_percent": {"Cl 3p": 62, "Ag 4d": 35, "the rest": 2}, "states_at_the_fermi_level_per_eV_per_atom_of_its_element": {"Ag 4d": 2.13, "In 5s": 0.0, "In 5p": 0.024, "Cl 3p": 0.62}}, "structure": {"cell": {"a": 6.527, "c": 5.975}, "sites": [["Na", "1a", 0, 0, 0], ["Ag", "1d", "1/3", "2/3", 0.5], ["In", "1f", "2/3", "1/3", 0.5], ["Cl", "6l", 0.3589, 0.0077, 0.2576]], "relaxed_in": "r²SCAN+rVV10", "starting_structure": "a calculated one from the Alexandria database"}, "ground_state": {"method": "r²SCAN+rVV10", "program": "our DFT code", "energy_above_hull_meV_per_atom": 33, "magnetic_order": "ferromagnetic"}, "notes_on_the_results": {"notes": ["Part of In 5p lies far down, among the s bands, which pull its lower mark down to −14.8 eV, and can pull its centre too, which comes out at −8.11 eV, so neither is given as a value.", "Within 1.5 eV of the Fermi level the density of states, per eV and atom and averaged over about 0.1 eV, is highest (1.56) at the lower end of that range. Within 1.5 eV of the Fermi level it is lowest (0.000) at the upper end of that range.", "The remaining notes are on the crystal's structure and ground state.", "The Ag ions lie on a symmetry axis and, by a rough count from the net moment, may have their d level partly filled. Uniform strains that split it led to no clearly lower state, but no run started from a Jahn–Teller distortion that alternates from ion to ion. So r²SCAN+rVV10 could have missed a gap that needs such a distortion, or an order of the orbitals or charges."]}, "run_times": {"this_property": ["Our DFT code, r²SCAN+rVV10 single point with density of states (9 atoms, 294 k-points, 1,584-point k-mesh for the density of states, spin-polarised): 74 s on 16 vCPUs (Intel Xeon)."]}}